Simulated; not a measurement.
{"formula": "KNdTe2", "space_group": "R-3m", "property": "refractive index and optical absorption", "method": {"name": "r²SCAN+rVV10 by independent particles, moved to HSE06's gap, without excitons, local fields, phonons or spin–orbit coupling", "program": "our DFT code"}, "notes": ["If p, d or f levels of Te form a band edge, spin–orbit coupling mixes them, which can shrink the spread between polarisations. The 4f electrons of Nd are held in the core, so every transition from or to them is missing, and the real crystal can absorb light below these onsets.", "The onsets share the error of HSE06's gap. In our tests on six semiconductors with 4f electrons in the core, HSE06's gap was narrower than the measured one, mostly an edge of absorption, by 0.35 eV on average and by up to 0.6.", "Coordinates of k are in the reciprocal axes of the conventional cell.", "The remaining notes are on the crystal's structure and ground state.", "Nd is calculated as trivalent, with its 4f electrons held in the core, so their moment and levels are left out. Its PAW file is pslibrary's, regenerated with an added f projector that was set by agreement with VASP.", "The gap in r²SCAN+rVV10 is typically 20 to 30% too narrow, by our tests.", "With spin–orbit coupling a gap in r²SCAN+rVV10 is usually too narrow, so it needn't be nearer the real one than the gap without.", "The ground state's values with spin–orbit coupling are our DFT code's without it, plus the changes that VASP finds in r²SCAN, since our DFT code can't add it with our PAW files that hold 4f electrons in the core."], "caution": "Some of these results are doubtful; see the notes after them.", "values": {"refractive_index_at_long_wavelengths": 2.5, "electronic_permittivity": 6.26, "refractive_index_at_589_nm": 2.83, "refractive_index_at_589_nm_by_polarisation": {"across c": 2.94, "along c": 2.6}, "birefringence_at_long_wavelengths": 0.181, "birefringence_at_589_nm": 0.333, "abbe_number": null, "onset_of_direct_absorption_at_1_per_μm_eV": 2.69, "onset_above_band_gap_eV": 0.83, "onset_of_direct_absorption_at_10_per_μm_eV": 2.82, "direct_absorption_at_589_nm_per_μm": 0, "efficiency_of_an_ideal_solar_cell_0.5_μm_thick_by_direct_absorption_percent": 5.7}, "structure": {"cell": {"a": 4.583, "c": 24.335}, "sites": [["K", "3a", 0, 0, 0], ["Nd", "3b", 0, 0, 0.5], ["Te", "6c", 0, 0, 0.2395]], "relaxed_in": "r²SCAN+rVV10", "starting_structure": "a measured one from the Crystallography Open Database"}, "ground_state": {"method": "r²SCAN+rVV10", "program": "our DFT code", "energy_above_hull_meV_per_atom": 0, "magnetic_order_without_4f_moments": "none"}, "notes_on_the_results": {"notes": ["Every transition is moved up by 0.43 eV, which makes the least direct gap 2.69 eV, as in HSE06. The band gap in HSE06 is 1.86 eV, and without phonons nothing is absorbed between the two.", "The transition across r²SCAN+rVV10's least direct gap, at the zone-boundary point k = (0, 0.5, 1), is allowed: its Kane energy 2|p|²/m is 2.17 eV, as a mean over polarisations (3.3 across c and 0.00 along c).", "Some polarisation reaches 1 per μm at 2.69 eV, and at 2.81 eV all of them do, a spread of 0.12 eV. By axis, it is first reached at 2.69 eV across c and 2.81 eV along c.", "Up to 10 eV, the mean ε₂, smoothed, has peaks of 12 at 3.1 eV and 9.4 at 5.2 eV.", "The mean index rises by 0.4603 from 656 to 486 nm, for an Abbe number of 4.0, which doesn't count, since the crystal absorbs at or near those wavelengths.", "Sunlight (AM1.5G) offers 17.9 mA/cm² above the band gap of 1.86 eV, of which a film 500 nm thick on a mirror, with no reflection at its front, absorbs 4.0 by direct transitions. With only the radiative loss of a perfect absorber with that gap, a film's efficiency would be 5.7%. With so indirect a gap a real film also absorbs with a phonon's help, as silicon does, and could be far more efficient.", "Spin–orbit coupling, which is left out, narrows the least direct gap by an estimated 0.20 eV, and may move the onsets by as much.", "The remaining notes are on the crystal's structure and ground state.", "The ground state's band edges weren't searched for again with spin–orbit coupling, so its gap with that may be too wide."], "on_the_method": {"known_error": "We have no test with 4f electrons held in the core, and in our tests on 54 other crystals with direct gaps over 1.2 eV, it missed the refractive index measured below the gap by 3% on average."}}, "run_times": {"this_property": ["Our DFT code, HSE06 single point with band energies (4 atoms, 64 k-points, bands at 2 k-points): 23 s on 16 vCPUs (AMD EPYC).", "Our DFT code, r²SCAN+rVV10 single point with independent-particle optics, 2 runs (4 atoms, 108 k-points): 11 s (1 k-point for the optics, 15 empty bands) and 71 s (31 empty bands) on 4 vCPUs (AMD EPYC).", "Together these used 12 vCPU-minutes."]}}